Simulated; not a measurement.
{"formula": "RbKSnO3", "space_group": "C2/c", "property": "refractive index and optical absorption", "method": {"name": "r²SCAN by independent particles, moved to HSE06's gap, without excitons, local fields, phonons or spin–orbit coupling", "program": "dft", "known_error": "In our tests on 54 crystals with direct gaps over 1.2 eV, it missed the refractive index measured below the gap by 3% on average, while Abbe numbers were about a quarter too high, and absorption near the edge was often only half the measured."}, "notes": ["The onsets share the error of HSE06's gap. In our tests on 31 oxides and halides of Zn, Cd, Ga, In, Ge, Sn or Sb, HSE06's gap was nearly always narrower than the measured one, by 0.55 eV on average.", "The remaining notes are on the crystal's structure and ground state.", "The gap in r²SCAN is typically 20 to 30% too narrow, by our tests."], "values": {"refractive_index_at_long_wavelengths": 1.71, "electronic_permittivity": 2.94, "refractive_index_at_589_nm": 1.74, "refractive_index_at_589_nm_by_polarisation": {"nearly perpendicular to the bc plane": 1.71, "at 3° from c": 1.76, "along b": 1.77}, "birefringence_at_long_wavelengths": 0.056, "birefringence_at_589_nm": 0.061, "abbe_number": 31, "onset_of_direct_absorption_at_1_per_μm_eV": 4.02, "onset_above_band_gap_eV": 0.18, "onset_of_direct_absorption_at_10_per_μm_eV": 4.92, "direct_absorption_at_589_nm_per_μm": 0, "efficiency_of_an_ideal_solar_cell_0.5_μm_thick_by_direct_absorption_percent": 0.1}, "structure": {"cell": {"a": 6.322, "b": 12.509, "c": 5.759, "beta": 100.5}, "sites": [["Rb", "4e", 0, 0.2522, 0.25], ["K", "4e", 0, 0.5886, 0.25], ["Sn", "4e", 0, 0.9475, 0.25], ["O", "4e", 0, 0.7923, 0.25], ["O", "8f", 0.1999, 0.035, 0.4946]], "relaxed_in": "r²SCAN", "starting_structure": "a calculated one from the Alexandria database"}, "ground_state": {"method": "r²SCAN", "program": "dft", "energy_above_hull_meV_per_atom": 0, "magnetic_order": "none"}, "notes_on_the_results": {"notes": ["Every transition is moved up by 1.03 eV, which makes the least direct gap 3.84 eV, as in HSE06. That is also its band gap.", "The transition across r²SCAN's least direct gap, at Γ, is weak: its Kane energy 2|p|²/m is 0.60 eV, as a mean over polarisations. The first transition at that point whose mean Kane energy is 1 eV or more lies 0.92 eV higher.", "Some polarisation reaches 1 per μm at 3.86 eV, and at 4.43 eV all of them do, a spread of 0.56 eV. The first polarisation lies along c and the last along b, 90° apart.", "Up to 11 eV, the mean ε₂, smoothed by 0.1 eV, has peaks of 1.6 at 6.0 eV and 2.7 at 9.2 eV."]}, "run_times": {"this_property": ["HSE06 single point with band energies (12 atoms, 45 k-points, bands at 6 k-points): 23 s on 16 vCPUs (Intel Xeon).", "r²SCAN single point with independent-particle optics (12 atoms, 90 k-points, 95 bands, k·p interpolation between the k-points): 32 s on 4 vCPUs (AMD EPYC).", "r²SCAN single point with independent-particle optics (12 atoms, 90 k-points, 1 k-point for the optics, 22 empty bands): 13 s on 4 vCPUs (AMD EPYC).", "Together these used 9.1 vCPU-minutes."]}}